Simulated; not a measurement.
{"formula": "TaAl", "space_group": "P2_1/m", "property": "plasma frequency and Fermi velocity", "method": {"name": "r²SCAN", "program": "The DFT code and BoltzTraP2 26.3.1", "known_error": "In our tests on 28 metals, its plasma frequencies missed the measured ones by 13% in the median and were mostly too high, most of all in the magnets Fe and FeSn, at 1.7 and 2.6 times the measured."}, "notes": ["BoltzTraP2 interpolated the bands from 892 irreducible k-points. The sums over the Fermi surface are at 300 K, without spin–orbit coupling. The plasma frequency is Drude's, unscreened. All electrons are taken to have one mean free path λ, which isn't calculated. Correlations that make electrons heavier are left out."], "structure": {"cell": {"a": 2.885, "b": 4.503, "c": 5.146, "beta": 97.8}, "sites": [["Ta", "2e", 0.0923, 0.25, 0.3473], ["Al", "2e", 0.4935, 0.25, 0.8521]], "relaxed_in": "r²SCAN", "starting_structure": "a calculated one from the Alexandria database"}, "values": {"plasma_frequency_eV": 4.3, "rms_fermi_velocity_1e5_m_per_s": 4.99, "resistivity_times_mean_free_path_1e-16_ohm_m2": 14.6, "lowest_plasma_frequency_eV": 3.53, "highest_plasma_frequency_eV": 4.7, "resistivity_times_mean_free_path_along_best_axis_1e-16_ohm_m2": 12.6, "resistivity_times_mean_free_path_along_worst_axis_1e-16_ohm_m2": 21.0}, "ground_state": {"method": "r²SCAN", "program": "dft", "energy_above_hull_meV_per_atom": 53, "magnetic_order": "none"}, "notes_on_the_results": {"notes": ["The plasma frequency is 4.70 eV normal to the ab plane, 4.57 along b and 3.53 along a, with a root mean square of 4.30. On their own k-mesh, these sums have 0.47 states per eV and atom at the Fermi level.", "The resistivity times λ is 12.6 × 10⁻¹⁶ Ω m² at 2° from the normal to the ab plane, 12.7 along b and 21.0 at 2° from a, with a harmonic mean of 14.6."]}, "run_times": {"this_property": ["r²SCAN single point with band energies, 2 runs (4 atoms, 660 k-points): 16 s (bands at 322 k-points) and 17 s (bands at 320 k-points) on 4 vCPUs (Intel Xeon).", "r²SCAN single point with band energies (4 atoms, 660 k-points, bands at 892 k-points): 8 s on 16 vCPUs (Intel Xeon).", "BoltzTraP2, band interpolation and Boltzmann transport, 2 runs (4 atoms, 3 bands): 5 s (322 irreducible k-points) and 6 s (892 irreducible k-points) on 4 vCPUs (Intel Xeon).", "Together these used 5.1 vCPU-minutes."]}}